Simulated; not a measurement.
{"molecule": "La(OH)3", "what": "The cross section and rate for the ionisation of trihydroxolanthanum by electrons, with its polarisability, in the gas", "formula": "H3LaO3", "ligands": {"OH": "hydroxo"}, "about": "Each species is calculated as one molecule in vacuum, in its lowest form found. Molecules are chosen to fill series, and some have never been made.", "series": ["The ions of M(OH)3, in the gas", "The ions of LaX3, in the gas", "The ions of LaH₃₋ₙ(OH)ₙ, in the gas", "The ions of LaMe₃₋ₙ(OH)ₙ, in the gas", "The ions of LaEt₃₋ₙ(OH)ₙ, in the gas", "The ions of LaI₃₋ₙ(OH)ₙ, in the gas", "The ions of La(NMe2)₃₋ₙ(OH)ₙ, in the gas", "The ions of La(OH)ₙ, in the gas", "The ions of La(OH)₃₋ₙ(OEt)ₙ, in the gas"], "method": {"structure": "The lowest form found of the neutral, a singlet, from starts that the learned potential OrbMol-v2 proposed. It was relaxed in ωB97X-D3(BJ), in PySCF.", "cross_section": "The binary-encounter-Bethe (BEB) model of Kim and Rudd (Phys. Rev. A 50, 3954), a formula with no fitted constant, on the binding and kinetic energies of Hartree–Fock orbitals from PySCF 2.15.1. Those are in def2-TZVP. The level with the largest share (100%) of the orbital that ωB97X-D3(BJ)'s ion lacks is moved to ωB97M-V's vertical ionisation energy, as is any that lies above that, and the others keep Hartree–Fock's energies, which are often too deep. The rates depend strongly on those levels, so they're rougher than the peak. It's the total over all the ions that a collision gives, but leaves out excitation followed by autoionisation. Orbitals of like energies are listed together. Atoms beyond Ne have that basis uncontracted, and SBKJC core potentials, after Huo and Kim (Chem. Phys. Lett. 319, 576). Ionisation from those cores is left out.", "on_G₀W₀'s_levels": "The same sum, on ωB97X-D3(BJ)'s orbitals in that basis, with their binding energies from PySCF's G₀W₀ (density-fitted, by analytic continuation), and with no level moved. Each estimates a band of the photoelectron spectrum, without spin–orbit coupling, though beyond about 20 eV a real band often breaks up into satellites. Levels that DFT puts deeper than 40 eV only keep DFT's energies, and are marked so. A level's make-up is Löwdin's, in the free atoms' orbitals.", "dipole_and_polarisability": "ωB97M-V without its VV10 term, in PySCF, with all electrons in x2c-TZVPPall and diffuse functions. The polarisability is the electronic part alone, from the dipole in small static fields."}, "checks_against_measurements": ["On 1 measured peak cross section of a transition metal's compound, BEB on Hartree–Fock's levels is off by 0.30 Å² (2.0%), but that is too few to judge. BEB on G₀W₀'s levels is off by 9.7%.", "The rates, and the cross sections away from the peak, aren't checked.", "On 23 measured first photoelectron bands of transition metals' compounds (mostly closed shells), G₀W₀ is off by a mean of 0.25 eV (2.6%) and at most 0.7 eV, which passes the limit of 5% that was set beforehand. Their deeper levels aren't checked.", "On 16 measured polarisabilities (of hydrides, halides, three metallocenes and OsO4), ωB97M-V is off by a mean of 0.31 Å³ (3.6%), which passes the limit of 6% that was set beforehand, as do its trends. It had no case like this one, so this counts as unchecked."], "vertical_ionisation_energy_eV": {"ωB97M-V": 10.34, "PBE0-D3(BJ)": 9.66, "r²SCAN-D4": 9.24, "B2GP-PLYP-D3(BJ)": 10.1, "CCSD(T)": 10.41}, "Hartree–Fock_orbitals_[binding_eV,kinetic_eV,electrons]": [[11.7, 56.4, 2, "moved to the ionisation energy"], [12.0, 56.7, 6], [12.2, 53.7, 4], [15.7, 53.2, 4], [16.7, 52.5, 2], [26.8, 31.1, 4], [27.4, 24.7, 2], [33.5, 73.0, 2], [34.2, 67.1, 4], [48.1, 17.2, 2], [557.4, 794.4, 6]], "BEB_cross_section_Å²": {"12 eV": 0.15, "15 eV": 1.3, "20 eV": 3.39, "30 eV": 6.36, "50 eV": 9.39, "70 eV": 10.4, "100 eV": 10.5, "200 eV": 8.86, "500 eV": 5.43, "1000 eV": 3.35}, "its_peak": {"eV": 88, "Å²": 10.6}, "BEB_rate_coefficient_for_Maxwellian_electrons_m³_per_s": {"kT = 2 eV": {"value": 1.8e-16, "with_the_methods'_highest_and_lowest_ionisation_energies": [1.8e-16, 2.5e-16]}, "kT = 3 eV": {"value": 1.7e-15, "with_the_methods'_highest_and_lowest_ionisation_energies": [1.7e-15, 2e-15]}, "kT = 5 eV": {"value": 1.2e-14, "with_the_methods'_highest_and_lowest_ionisation_energies": [1.2e-14, 1.3e-14]}, "kT = 10 eV": {"value": 6.5e-14, "with_the_methods'_highest_and_lowest_ionisation_energies": [6.5e-14, 6.9e-14]}}, "on_G₀W₀'s_levels": {"G₀W₀_levels_[binding_eV,kinetic_eV,electrons,make-up]": [[10.3, 58.2, 4, "98% O 2p"], [10.5, 56.7, 4, "91% O 2p"], [10.8, 53.9, 4, "88% O 2p"], [14.4, 55.1, 4, "63% O 2p"], [15.3, 54.1, 2, "71% O 2p"], [24.7, 36.5, 4, "70% La 5p"], [25.6, 25.3, 2, "97% La 5p"], [28.8, 73.1, 2, "73% O 2s"], [29.5, 62.1, 4, "64% O 2s"], [43.3, 17.3, 2, "97% La 5s", "DFT's"], [521.1, 793.9, 6, "100% O 1s", "DFT's"]], "BEB_cross_section_Å²": {"12 eV": 0.707, "15 eV": 2.22, "20 eV": 4.73, "30 eV": 8.06, "50 eV": 11.4, "70 eV": 12.3, "100 eV": 12.3, "200 eV": 10.2, "500 eV": 6.17, "1000 eV": 3.78}, "its_peak": {"eV": 83, "Å²": 12.4}, "BEB_rate_coefficient_for_Maxwellian_electrons_m³_per_s": {"kT = 2 eV": 3.5e-16, "kT = 3 eV": 2.8e-15, "kT = 5 eV": 1.7e-14, "kT = 10 eV": 8.5e-14}, "agreement": "Its first level, at 10.31 eV, is within 1% of ωB97M-V's vertical ionisation energy. Its peak is 17% above that on Hartree–Fock's levels, and its rate at kT = 3 eV is 67% above theirs."}, "in_ωB97M-V": {"dipole_moment_D": 1.18, "mean_polarisability_Å³": 8.17}, "atoms_in_ωB97X-D3(BJ)_Å": "La 0.000 0.000 0.000; O -0.800 0.872 -1.847; H -1.186 1.317 -2.598; O 1.724 0.968 0.952; H 2.416 1.452 1.396; O -1.341 -1.215 1.240; H -1.965 -1.662 1.808", "run_times": ["ωB97X-D3(BJ) relaxations of a neutral species, with its vibrations, and its single points in four functionals and with spin–orbit coupling, and its ions at that structure, its Hartree–Fock orbitals and its dipole in small fields, in PySCF (7 atoms): 403 s on 4 vCPUs (AMD EPYC).", "ωB97X-D3(BJ) single points of a neutral and its cation, with the neutral's Hartree–Fock orbitals and G0W0 levels, in PySCF (7 atoms): 28 s on 4 vCPUs (AMD EPYC)."]}